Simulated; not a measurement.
{"formula": "MgRhPt3", "space_group": "Cmcm", "property": "electric field gradients and quadrupole couplings", "method": {"name": "r²SCAN", "program": "dft", "known_error": "These runs use's own PAW data, which differ from the ground state's."}, "notes": ["The gradients are for atoms at rest. Vzz is the tensor's principal value of largest size. A coupling is the size of eQVzz/h, for the isotope's tabulated quadrupole moment Q (Stone, IAEA, INDC(NDS)-0833, 2021). A site's number counts its element's sites in the structure's order.", "Spin–orbit coupling is left out, which can move the gradients at and beside Pt. In our tests it moved some heavy elements' by next to nothing, and Bi's in Bi₂Se₃ by over half."], "caution": "Some of these results are doubtful; see the notes after them.", "structure": {"cell": {"a": 3.875, "b": 19.741, "c": 3.906}, "sites": [["Mg", "4c", 0, 0.1488, 0.25], ["Rh", "4c", 0, 0.349, 0.25], ["Pt", "4c", 0, 0.5504, 0.25], ["Pt", "4c", 0, 0.7513, 0.25], ["Pt", "4c", 0, 0.9459, 0.25]], "relaxed_in": "r²SCAN", "starting_structure": "a calculated one from the Alexandria database"}, "values": {"sites": {"Mg": {"Vzz_1e21_V_per_m2": 0.24, "asymmetry": 0.6, "isotope": "25Mg", "quadrupole_coupling_size_MHz": 1.17, "highest_NQR_line_MHz": 0.332}, "Rh": {"Vzz_1e21_V_per_m2": -1.35, "asymmetry": 0.18}, "Pt1": {"Vzz_1e21_V_per_m2": -3.62, "asymmetry": 0.48, "Vzz_axis": "along c"}, "Pt2": {"Vzz_1e21_V_per_m2": 7.55, "asymmetry": 0.23, "Vzz_axis": "along b"}, "Pt3": {"Vzz_1e21_V_per_m2": 2.91, "asymmetry": 0.0, "Vzz_axis": "along b"}}}, "ground_state": {"method": "r²SCAN", "program": "dft", "energy_above_hull_meV_per_atom": 87, "magnetic_order": "none"}, "notes_on_the_results": {"notes": ["At Pt3, a coarser mesh of k-points changes the gradient by 5%.", "By Löwdin's projections in the DFT code, Pt1's d orbitals hold 9.02 electrons, and dxy + dx²−y² − (dxz + dyz)/2 − dz² is +0.10, with z along the axis of Vzz; Pt2's d orbitals hold 9.08 electrons, and dxy + dx²−y² − (dxz + dyz)/2 − dz² is −0.07, with z along the axis of Vzz; Pt3's d orbitals hold 9.02 electrons, and dxy + dx²−y² − (dxz + dyz)/2 − dz² is −0.05, with z along the axis of Vzz. These counts move charge from anions to cations, so they compare only between sites with like neighbours, and to about 0.03 electron. A positive imbalance makes Vzz more positive, but uneven p orbitals, which aren't counted, often outweigh it.", "The gradient at Pt1, Pt2 and Pt3 is what is left of large parts that cancel.", "At Mg and Rh, a coarser mesh of k-points may change the gradient by up to a quarter, or by 0.04 × 10²¹ V/m² where it is small.", "We haven't compared a gradient at Pt1, Pt2 and Pt3 with measurement, so the known error doesn't cover it."]}, "run_times": {"this_property": ["r²SCAN single point with electric field gradients (10 atoms, 2,700 k-points): 27 s on 16 vCPUs (Intel Xeon).", "r²SCAN single point with electric field gradients on a coarser k-mesh as a check (10 atoms, 1,280 k-points): 61 s on 4 vCPUs (Intel Xeon).", "r²SCAN single point (10 atoms, 640 k-points): 56 s on 4 vCPUs (Intel Xeon).", "Together these used 15 vCPU-minutes."]}}